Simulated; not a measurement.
{"formula": "AgTiF6", "space_group": "C2/m", "property": "orbital make-up of the electronic states", "method": {"name": "r²SCAN+rVV10, with Löwdin's projections of the states", "program": "our DFT code", "known_error": "In our tests on 61 crystals, our DFT code and VASP agreed within 0.05 eV on a centre and 1 point on a share nine times in ten, but another choice of orbitals often changes a share by 10 to 60% of itself, and typically moves a centre by 0.1 eV, or by 0.3 for an early metal's d and 0.7 for a metal's p."}, "notes": ["Our DFT code projects the states on free atoms' orbitals, made orthogonal by Löwdin's method, and our own script averages over energy, so counts and shares are approximate.", "A shell's centre is the mean energy of the middle 80% of its filled states, over all its element's atoms, and its marks are the means around their 10% and 90% points. Its count includes its share of the bonds, so a formally empty shell has one too.", "What a shell has below the lowest energy that is counted, as in the 2s bands of N, O and F, is left out, so its count can be short.", "Energies are from the valence-band top, and states are counted down to −12 eV. A shell may have gaps between its marks, so its centre is a mean and needn't be a level. Weight in a distant band can pull a mark far out, and the centre too.", "The shares of the highest filled and the lowest empty state are means over any states that are degenerate with them. Those within 0.3 eV can differ, since a flatter band nearby can outweigh that state.", "The rest of the states lies in shells that aren't named, such as most elements' outer s, or in no orbital, as between the atoms. Most metals' empty p shells aren't projected on, so their neighbours' counts and shares take in part of that weight.", "The remaining notes are on the crystal's structure and ground state.", "Without a U, the gap in r²SCAN+rVV10 of a compound with moments on an open d shell can be several times too narrow.", "r²SCAN+rVV10 can choose the wrong magnetic order, or give one to a crystal that really has none."], "caution": "The crystal's structure or ground state is in some doubt; see the notes after the results.", "structure": {"cell": {"a": 8.528, "b": 5.664, "c": 5.111, "beta": 117.34}, "sites": [["Ag", "2a", 0, 0, 0], ["Ti", "2d", 0, 0.5, 0.5], ["F", "4i", 0.2787, 0, 0.474], ["F", "8j", 0.0759, 0.2642, 0.795]], "relaxed_in": "r²SCAN+rVV10", "starting_structure": "a calculated one from the Alexandria database"}, "values": {"filled_shells": {"Ag 4d": {"electrons_per_atom": 9.2, "centre_eV": -2.06, "lower_mark_eV": -4.8, "upper_mark_eV": -0.3}, "Ti 3d": {"electrons_per_atom": 1.7, "centre_eV": -3.87, "lower_mark_eV": -5.3, "upper_mark_eV": -1.9}, "F 2p": {"electrons_per_atom": 5.5, "centre_eV": -2.86, "lower_mark_eV": -4.7, "upper_mark_eV": -1.3}}, "shares_within_0.3_eV_of_the_valence_band_top_percent": {"Ag 4d": 54, "F 2p": 42, "Ti 3d": 2, "the rest": 3}, "shares_within_0.3_eV_of_the_conduction_band_bottom_percent": {"Ag 4d": 63, "F 2p": 30, "Ti 3d": 4, "the rest": 3}, "shares_of_the_highest_filled_state_percent": {"Ag 4d": 58, "F 2p": 39, "the rest": 2}, "shares_of_the_lowest_empty_state_percent": {"Ag 4d": 63, "F 2p": 29, "Ti 3d": 4, "the rest": 4}}, "ground_state": {"method": "r²SCAN+rVV10", "program": "our DFT code", "energy_above_hull_meV_per_atom": 13, "magnetic_order": "antiferromagnetic"}, "notes_on_the_results": {"notes": ["The remaining notes are on the crystal's structure and ground state.", "Another structure of this formula, a measured one (COD 1509334) in space group P-1, lies 13 meV per atom below the crystal."]}, "run_times": {"this_property": ["Our DFT code, r²SCAN+rVV10 single point with density of states (16 atoms, 6×6×6 k-mesh, 12×12×12 k-mesh for the density of states, spin-polarised): 59 s on 16 vCPUs (AMD EPYC)."]}}